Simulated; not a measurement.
{"formula": "Pd2O3", "space_group": "Cmmm", "property": "relaxed structure and formation energy", "method": {"name": "r²SCAN", "program": "dft", "known_error": "On oxides and halides in our tests, it missed measured formation enthalpies by 0.07 eV per atom and volumes by 1% on average. Its competing phases and elements may have used one too. Put on one zero, their energies agreed within 0.13 meV per atom in nine of ten, but about one magnetic run in fifty ended in another state."}, "notes": ["A learned potential took the relaxation's first steps, and DFT finished it. No distortion of lower symmetry was looked for, except any that an order of spins or orbitals brings, so the crystal may be unstable against one.", "The hull is built from a list of measured and predicted phases of these elements, in the same method. Most of those were relaxed by a learned potential and then loosely by DFT, which in a few left the potential's cell as it was.", "In our tests the cohesive energies of 22 transition metals missed by 0.4 eV per atom on average, and a compound carries its elements' errors in proportion.", "The states at the Fermi level are averaged over about 0.1 eV.", "A label such as Pd1 counts that element's sites, in the structure's order.", "The formation energy is relative to fcc Pd (ferromagnetic in r²SCAN, unlike the real metal; the moments lower that metal by about 10 meV per Pd atom) and O₂ molecules.", "Our list of phases has no other structure of this formula, so none was compared.", "Without a U, r²SCAN can turn an insulating oxide or halide with moments into a metal.", "r²SCAN can give a metal moments that are too large, or that the real one lacks, and can choose the wrong order."], "caution": "Some of these results are doubtful; see the notes after them.", "structure": {"cell": {"a": 7.366, "b": 10.049, "c": 3.07}, "sites": [["Pd", "2a", 0, 0, 0], ["Pd", "2b", 0.5, 0, 0], ["Pd", "4f", 0.25, 0.25, 0.5], ["O", "4j", 0, 0.1411, 0.5], ["O", "8p", 0.1993, 0.3716, 0]], "relaxed_in": "r²SCAN", "before_relaxation": {"source": "a calculated one from the Open Quantum Materials Database", "space_group": "Cmmm", "cell": {"a": 7.35, "b": 10.151, "c": 3.106}, "sites": [["Pd", "2a", 0, 0, 0], ["Pd", "2b", 0.5, 0, 0], ["Pd", "4f", 0.25, 0.25, 0.5], ["O", "4j", 0, 0.1397, 0.5], ["O", "8p", 0.2025, 0.3727, 0]]}}, "values": {"formation_energy_eV_per_atom": -0.51, "energy_above_hull_meV_per_atom": 0, "cohesive_energy_eV_per_atom": 3.85, "band_gap_eV": 0.0, "states_at_fermi_level_per_eV_per_atom": 0.3, "unenhanced_sommerfeld_coefficient_mJ_per_K2_per_mol_of_atoms": 0.7, "density_g_per_cm3": 7.62, "volume_Å3_per_atom": 11.36, "magnetic_order": "ferromagnetic", "kind_of_order_is_decided_in_this_method": false, "net_moment_μB_per_formula_unit": 0.14, "dimensions_of_bonding": 3, "is_polar": false, "nearest_neighbours_Å": {"Pd–O": 1.95}, "neighbours": {"Pd1": "8 O (4 at 2.09 and 4 at 2.56 Å) [PdO₄ square, angles 85 to 95°]", "Pd2": "4 O at 1.95 Å and 2 Pd at 3.07 Å [PdO₄ square, angles 83 to 97°]", "Pd3": "6 O (4 at 2.00 and 2 at 2.14 Å) [PdO₆ octahedron, angles 80 to 100°]", "O1": "4 Pd (2 at 2.09 and 2 at 2.14 Å)", "O2": "4 Pd (1 at 1.95, 2 at 2.00 and 1 at 2.56 Å)"}, "lowest_mixture_of_other_formulas": [{"formula": "PdO2", "space_group": "Pnnm", "share_of_atoms": 0.6, "formation_energy_eV_per_atom": -0.449, "structure_is_by_analogy": true}, {"formula": "PdO", "space_group": "P4_2/mmc", "share_of_atoms": 0.4, "formation_energy_eV_per_atom": -0.586, "structure_is_from": "the Materials Project"}], "energy_above_that_mixture_meV_per_atom": -6}, "notes_on_the_results": {"notes": ["Through its 8 O, Pd1 shares edges with 12 Pd. Through its 4 O, Pd2 shares edges with 2 Pd, and corners with 8 Pd (Pd–O–Pd 123°). Through its 6 O, Pd3 shares edges with 6 Pd, and corners with 6 Pd (Pd–O–Pd 119 to 123°).", "The relaxed crystal is itself among the listed phases, one from OQMD.", "The magnetic order is undecided, since the lowest states are too close to rank with confidence.", "It has no gap, as the valence and conduction bands overlap, by at least 0.65 eV."]}, "run_times": {"relaxation_and_ground_state": ["The learned potential PET-MAD, first guess at the structure, which DFT may not use (10 atoms): 10 s on 4 vCPUs (AMD EPYC).", "r²SCAN single point, 9 runs (10 atoms): from 12 s (288 k-points, light settings) to 25 s (768 k-points) on 4 vCPUs (AMD EPYC), summing to 2.9 min.", "r²SCAN single point, 8 runs (spin-polarised): from 11 s (10 atoms, 288 k-points, light settings) to 34 s (20 atoms, 384 k-points) on 16 vCPUs (AMD EPYC), summing to 2.3 min.", "r²SCAN relaxation, 2 runs (10 atoms): 15 s (300 k-points, spin-polarised, 5 steps) and 17 s (768 k-points, 4 steps) on 16 vCPUs (AMD EPYC).", "r²SCAN single point with band energies, 5 runs (10 atoms, 768 k-points, spin-polarised): from 13 s (bands at 32 k-points) to 28 s (bands at 518 k-points) on 16 vCPUs (AMD EPYC), summing to 1.8 min.", "Together these used 85 vCPU-minutes."]}}